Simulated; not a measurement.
{"formula": "Na2OsF6", "space_group": "P-31m", "property": "magnetic ground state among collinear orders", "method": {"name": "r²SCAN", "program": "dft", "known_error": "On insulators without a U in our tests, it told rightly whether a magnet has a net moment or is an antiferromagnet in 124 of 135, missed measured ordered moments by 0.4 μB on average, and gave an order to 9 of 22 that really have none. Its competing phases and elements may have used any of our builds. Put on one zero, their energies agreed within 0.13 meV per atom in nine of ten, but about one magnetic run in fifty ended in another state."}, "notes": ["The moments are spins alone, and a site's is that within a sphere whose radius is about 0.4 of its atom's shortest bond. That holds only a third to three quarters of a 4d or 5d ion's spin.", "The values with spin–orbit coupling rest on a further run, with no atom moved and the spins started along c. All the others leave it out.", "With spin–orbit coupling a gap in r²SCAN is usually too narrow, so it needn't be nearer the real one than the gap without.", "The magnetic orders were compared without spin–orbit coupling, which is strong on Os, and can change which is lowest."], "caution": "Some of these results are doubtful; see the notes after them.", "values": {"magnetic_order": "antiferromagnetic", "kind_of_order_is_decided_in_this_method": false, "net_moment_μB_per_formula_unit": 0.0, "site_moments_μB": {"Os": [1.05, -1.05], "F": [0.06, -0.06]}, "with_spin_orbit": {"sizes_of_spin_moments_μB": {"Os": 0.95}}, "without_it_on_the_same_k_points": {"sizes_of_spin_moments_μB": {"Os": 1.05}}, "list_of_orders": [{"order": "the ground state's order (spins opposed in all of the Os–Os pairs at 4.49 Å and 2/3 at 5.51 Å)", "energy_meV_per_magnetic_atom": -0.6}, {"order": "spins opposed in half of the Os–Os pairs at 4.49 Å and 2/3 at 5.51 Å", "energy_meV_per_magnetic_atom": -0.4}, {"order": "spins opposed in all of the Os–Os pairs at 4.49 Å and none at 5.51 Å", "energy_meV_per_magnetic_atom": -0.4}, {"order": "spins opposed in none of the Os–Os pairs at 4.49 Å and 2/3 at 5.51 Å", "energy_meV_per_magnetic_atom": -0.3}, {"order": "parallel spins", "energy_meV_per_magnetic_atom": 0}]}, "structure": {"cell": {"a": 5.508, "c": 4.494}, "sites": [["Na", "2c", "1/3", "2/3", 0], ["Os", "1b", 0, 0, 0.5], ["F", "6k", 0.3001, 0, 0.2682]], "relaxed_in": "r²SCAN", "starting_structure": "a calculated one, made by putting other elements into a structure from the Materials Project or the Crystallography Open Database and relaxing it with the learned potential PET-OMat"}, "ground_state": {"method": "r²SCAN", "program": "dft", "energy_above_hull_meV_per_atom": 30}, "notes_on_the_results": {"notes": ["By their coarse meshes of k-points, the list's energies can be several meV off.", "The lowest orders that were compared lie within 1 meV per magnetic atom of each other, so in this method the crystal would order only below about 10 K, if at all, unless other pairs of spins couple more strongly.", "The magnetic order is undecided, since the lowest states are too close to rank with confidence. One of them has a net moment of 2.0 μB per formula unit, and the values are for another. Spins are opposed in all of the Os–Os pairs at 4.49 Å and in 2/3 at 5.51 Å. The spins form alternating (101) layers, 3.3 Å apart.", "This is the lowest state found from six collinear starts. The list's distances and energies, per Os, are from rougher runs with fewer k-points, on the structure relaxed from parallel spins. With the full k-points, and relaxed only where that promised a gain, this state lies 0.6 meV per Os below parallel spins. Relaxing this order promised next to no gain, so its structure is the one to which the parallel start relaxed. The gap depends on the order: in r²SCAN and on the same k-points, another state, with a net moment of 2.0 μB per formula unit, has a gap that is 0.09 eV narrower. The list leaves out the state without moments, which lies at +1016.", "Without a U, the gap in r²SCAN of a compound with moments on an open d shell can be several times too narrow.", "By the formula's charges, its Os has four 5d electrons, and in an octahedron spin–orbit coupling usually leaves such an ion with no moment (J = 0). So the real crystal may well have no moments on Os, and no order of them. In our tests K₂OsBr₆ and Ba₂YIrO₆ kept their moments even with the coupling, though both are really non-magnetic (Warzanowski et al., doi:10.1103/PhysRevB.108.125120, 2023; and Hammerath et al., arXiv:1707.06027, 2017)."]}}